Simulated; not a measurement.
{"formula": "Zr2PtAl3", "space_group": "R-3m", "property": "relaxed structure and formation energy", "method": {"name": "r²SCAN", "program": "dft", "known_error": "On alloys and other crystals with few anions or none in our tests, it missed measured formation enthalpies by 0.05 eV per atom and volumes by 1.5% on average. Its competing phases and elements may have used one too. Put on one zero, their energies agreed within 0.13 meV per atom in nine of ten, but about one magnetic run in fifty ended in another state."}, "notes": ["A learned potential took the relaxation's first steps, and DFT finished it. No distortion of lower symmetry was looked for, except any that an order of spins or orbitals brings, so the crystal may be unstable against one.", "The hull is built from a list of measured and predicted phases of these elements, in the same method. Most of those were relaxed by a learned potential and then loosely by DFT, which in a few left the potential's cell as it was.", "In our tests the cohesive energies of 22 transition metals missed by 0.4 eV per atom on average, and a compound carries its elements' errors in proportion.", "The states at the Fermi level are averaged over about 0.1 eV.", "The formation energy is relative to ω-Zr (lower in r²SCAN than its usual form), fcc Pt and fcc Al."], "caution": "Some of these results are doubtful; see the notes after them.", "values": {"formation_energy_eV_per_atom": -0.889, "energy_above_hull_meV_per_atom": 0, "cohesive_energy_eV_per_atom": 5.53, "band_gap_eV": 0.0, "states_at_fermi_level_per_eV_per_atom": 0.29, "unenhanced_sommerfeld_coefficient_mJ_per_K2_per_mol_of_atoms": 0.69, "density_g_per_cm3": 7.36, "volume_Å3_per_atom": 17.24, "magnetic_order": "antiferromagnetic", "kind_of_order_is_decided_in_this_method": true, "net_moment_μB_per_formula_unit": 0.0, "formation_energy_with_spin_orbit_eV_per_atom": -0.887, "band_gap_with_spin_orbit_eV": 0.0, "states_at_fermi_level_with_spin_orbit_per_eV_per_atom": 0.31, "dimensions_of_bonding": 3, "is_polar": false, "nearest_neighbours_Å": {"Pt–Al": 2.61, "Zr–Al": 3.05}, "neighbours": {"Zr": "9 Al (3 at 3.05 and 6 at 3.10 Å), 3 Pt at 3.11 Å and 4 Zr (1 at 3.19 and 3 at 3.24 Å)", "Pt": "6 Al at 2.61 Å and 6 Zr at 3.11 Å [icosahedron]", "Al": "2 Pt at 2.61 Å, 4 Al at 2.66 Å and 6 Zr (2 at 3.05 and 4 at 3.10 Å) [icosahedron]"}, "lowest_mixture_of_other_formulas": [{"formula": "ZrAl2", "space_group": "P6_3/mmc", "share_of_atoms": 0.5, "formation_energy_eV_per_atom": -0.607, "structure_is_from": "the Materials Project"}, {"formula": "ZrPtAl", "space_group": "P-62c", "share_of_atoms": 0.5, "formation_energy_eV_per_atom": -1.139, "structure_is_from": "the Materials Project"}], "energy_above_that_mixture_meV_per_atom": -16}, "structure": {"cell": {"a": 5.313, "c": 12.693}, "sites": [["Zr", "6c", 0, 0, 0.3742], ["Pt", "3a", 0, 0, 0], ["Al", "9d", 0.5, 0, 0.5]], "relaxed_in": "r²SCAN", "before_relaxation": {"source": "a calculated one from the Alexandria database", "space_group": "R-3m", "cell": {"a": 5.343, "c": 12.686}, "sites": [["Zr", "6c", 0, 0, 0.3741], ["Pt", "3a", 0, 0, 0], ["Al", "9d", 0.5, 0, 0.5]]}}, "notes_on_the_results": {"notes": ["The values with spin–orbit coupling rest on a further run, with no atom moved and the spins started along c. All the others leave it out. The coupling's change in the states at the Fermi level is only rough, above all near a band's edge, since its tetrahedra aren't corrected for the bands' curvature.", "A first run with spin–orbit coupling lost most or all of the spin moments, or their order. So the values with the coupling are from a repeat from larger moments, which ended with a free energy 2.3 meV per atom lower. The first runs, with the coupling and without it, were on the DFT code, and the repeats on 0.2.0.", "Another structure of this formula, one from Alexandria in space group P6_3/mmc, lies 4 meV per atom below the crystal, which counts as a tie, and has nearly the same volume.", "Only some starts reach its moments, and DFT often gives such a metal moments that the real one lacks, so this one's may not be real.", "Its electrons could fill whole bands, but these overlap the next by at least 0.79 eV."]}, "run_times": {"relaxation_and_ground_state": ["The learned potential PET-MAD, first guess at the structure, which DFT may not use (6 atoms): 10 s on 4 vCPUs (Intel Xeon).", "r²SCAN single point, 11 runs: from 8 s (6 atoms, 432 k-points, light settings) to 25 s (12 atoms, 200 k-points, spin-polarised, light settings) on 4 vCPUs (AMD EPYC), summing to 2.7 min.", "r²SCAN single point, 5 runs (12 atoms, spin-polarised): from 10 s (216 k-points, light settings) to 15 s (200 k-points, light settings) on 16 vCPUs (AMD EPYC), summing to 59 s.", "r²SCAN relaxation (6 atoms, 7×7×7 k-mesh, 5 steps): 12 s on 4 vCPUs (AMD EPYC).", "r²SCAN relaxation, 2 runs (4 steps): 10 s (6 atoms, 1,024 k-points) and 11 s (12 atoms, 196 k-points, spin-polarised) on 16 vCPUs (AMD EPYC).", "r²SCAN single point with band energies (12 atoms, 512 k-points, bands at 150 k-points, spin-polarised): 25 s on 16 vCPUs (AMD EPYC).", "r²SCAN single point with density of states (12 atoms, 108 k-points, 864-point k-mesh for the density of states, spin-polarised): 10 s on 16 vCPUs (AMD EPYC).", "r²SCAN+SOC single point with density of states (12 atoms, 108 k-points, 864-point k-mesh for the density of states): 1.9 min on 16 vCPUs (AMD EPYC).", "r²SCAN+SOC single point with density of states (12 atoms, 108 k-points, 864-point k-mesh for the density of states): 3.8 min on 4 vCPUs (Intel Xeon).", "Together these used 89 vCPU-minutes."]}}